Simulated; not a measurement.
{"formula": "Ag2CdSiSe4", "space_group": "I-42m", "property": "Pockels effect", "method": {"name": "r²SCAN perturbation theory for χ⁽²⁾, the Raman tensors and the Born charges, and r²SCAN+rVV10 finite displacements for the vibrations at Γ, in a clamped cell at 0 K and at low optical frequency", "program": "The DFT code, with our own scripts for combining those by Veithen, Gonze and Ghosez's formula", "known_error": "In our tests on three crystals whose gaps in r²SCAN are under 1.5 eV, CdSe's r was 0.9 times the measured one, GaAs's 1.4 times, and CuCl's had the wrong sign."}, "notes": ["r is in Voigt's notation, with x, y and z along a, b and c. Symmetry gives the entries that aren't listed, and all change sign in the inverted crystal.", "Each largest value is over all polarisations of the light and directions of the field. The field's sense, which isn't given, is the one that makes r positive, and its parts' signs follow that.", "A field E changes the refractive index n by −n³rE/2.", "The remaining notes are on the crystal's structure and ground state.", "Another structure of this formula, one from our own calculations in space group I-4, lies 12 meV per atom below the crystal.", "r²SCAN+rVV10 puts Cu's and Ag's filled d levels too high, so such a compound's gap is typically 0.6 to 1.1 eV too narrow, and can close."], "values": {"largest_r_pm_per_V": 2.96, "largest_n3r_pm_per_V": 57.2, "largest_n3r_over_the_permittivity_along_the_field_pm_per_V": 5.93, "of_the_largest_r": {"light_polarised": "at θ = 60° from z and φ = 45° from x", "field": "at θ = 45° from z and φ = 45° from x", "electrons_part_pm_per_V": 1.83, "ions_part_pm_per_V": 1.12, "clamped_permittivity_along_the_field": 9.91, "vibrations_that_give_most": [{"frequency_cm-1": 128, "part_pm_per_V": 0.57, "kinetic_energy": "42% on Se, 30% on Ag and 24% on Cd"}, {"frequency_cm-1": 130, "part_pm_per_V": 0.44, "kinetic_energy": "60% on Ag and 36% on Se"}, {"frequency_cm-1": 22, "part_pm_per_V": -0.37, "kinetic_energy": "37% on Ag, 33% on Cd and 30% on Se"}]}, "of_the_largest_n3r_over_the_permittivity": {"light_polarised": "at θ = 71° from z and φ = 45° from x", "field": "at θ = 24° from z and φ = 45° from x", "refractive_index": 2.682, "r_pm_per_V": 2.88, "electrons_part_pm_per_V": 1.72, "ions_part_pm_per_V": 1.16, "clamped_permittivity_along_the_field": 9.36, "vibrations_that_give_most": [{"frequency_cm-1": 130, "part_pm_per_V": 0.68, "kinetic_energy": "60% on Ag and 36% on Se"}, {"frequency_cm-1": 69, "part_pm_per_V": 0.35, "kinetic_energy": "64% on Cd and 22% on Se"}]}, "r_pm_per_V": {"r63": 2.79, "r41": 2.42}, "electrons_parts_pm_per_V": {"r63": 1.62, "r41": 1.59}, "ions_parts_pm_per_V": {"r63": 1.17, "r41": 0.82}, "refractive_indices_for_light_polarised": {"across c": 2.68, "along c": 2.698}}, "structure": {"cell": {"a": 5.805, "c": 12.01}, "sites": [["Ag", "4d", 0, 0.5, 0.25], ["Cd", "2a", 0, 0, 0], ["Si", "2b", 0, 0, 0.5], ["Se", "8i", 0.2217, 0.2217, 0.3846]], "relaxed_in": "r²SCAN+rVV10", "starting_structure": "a calculated one, made by putting other elements into a structure from the Materials Project or the Crystallography Open Database and relaxing it with the learned potential PET-OMat"}, "ground_state": {"method": "r²SCAN+rVV10", "program": "dft", "energy_above_hull_meV_per_atom": 30, "magnetic_order": "none"}, "notes_on_the_results": {"notes": ["The electrons' response keeps r²SCAN's own gap, which is about 0.8 eV on its k-mesh, though a mesh can miss the band edges. The cell is clamped, as above its acoustic resonances, so the part that a piezoelectric strain adds is left out.", "The product n³r is largest for about the same light and field as r."]}, "run_times": {"this_property": ["r²SCAN DFPT Raman tensors and χ⁽²⁾ with their ground state (8 atoms, 4×4×4 k-mesh, 9×9×9 k-mesh for the density and further k-points of its own for the field's response): 9.6 min on 16 vCPUs (AMD EPYC).", "r²SCAN+rVV10 finite-difference Γ-point phonons with their ground state (8 atoms, 147 k-points): 78 s on 16 vCPUs (AMD EPYC).", "r²SCAN DFPT permittivity and Born charges with their ground state (8 atoms, 147 k-points, 8×8×8 k-mesh for the density and further k-points of its own for the field's response): 89 s on 16 vCPUs (AMD EPYC).", "Together these used 3.3 vCPU-hours."]}}